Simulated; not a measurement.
{"formula": "Pd8ZnP2", "space_group": "C2/m", "property": "electric field gradients and quadrupole couplings", "method": {"name": "r²SCAN", "program": "dft", "known_error": "In our tests on 74 crystals, 83 quadrupole couplings of various elements lay typically 10% from the measured ones, and within 25% four times in five, though small ones can be far off."}, "notes": ["The gradients are for atoms at rest. Vzz is the tensor's principal value of largest size. A coupling is the size of eQVzz/h, for the isotope's tabulated quadrupole moment Q (Stone, IAEA, INDC(NDS)-0833, 2021). A site's number counts its element's sites in the structure's order."], "caution": "Some of these results are doubtful; see the notes after them.", "structure": {"cell": {"a": 7.265, "b": 10.614, "c": 4.358, "beta": 105.1}, "sites": [["Pd", "4g", 0, 0.243, 0], ["Pd", "4i", 0.3772, 0, 0.1856], ["Pd", "8j", 0.1954, 0.129, 0.59], ["Zn", "2a", 0, 0, 0], ["P", "4h", 0, 0.3219, 0.5]], "relaxed_in": "r²SCAN", "starting_structure": "a calculated one from the Alexandria database"}, "values": {"sites": {"Pd1": {"Vzz_1e21_V_per_m2": null}, "Pd2": {"Vzz_1e21_V_per_m2": null}, "Pd3": {"Vzz_1e21_V_per_m2": null}, "Zn": {"Vzz_1e21_V_per_m2": 1.62, "asymmetry": 0.85, "Vzz_axis": "at 90° to its shortest bond (to Pd)", "isotope": "67Zn", "quadrupole_coupling_size_MHz": 4.77, "highest_NQR_line_MHz": 1.29}, "P": {"Vzz_1e21_V_per_m2": -1.55, "asymmetry": 0.87}}}, "ground_state": {"method": "r²SCAN", "program": "dft", "energy_above_hull_meV_per_atom": 29, "magnetic_order": "none"}, "notes_on_the_results": {"notes": ["In 10²¹ V/m², Vzz comes out as −2.56 (asymmetry 0.39) at Pd1, −6.27 (asymmetry 0.89) at Pd2 and +3.17 (asymmetry 0.72) at Pd3. That isn't given as a value, since it's what is left of large parts that cancel, on which our codes have disagreed.", "At P, a coarser mesh of k-points may change the gradient by up to a quarter, or by 0.04 × 10²¹ V/m² where it is small.", "Where the asymmetry is near 1, Vzz's sign and axis say little."]}, "run_times": {"this_property": ["r²SCAN single point with electric field gradients, 2 runs (11 atoms): 19 s (588 k-points) and 30 s (1,296 k-points) on 16 vCPUs (AMD EPYC)."]}}